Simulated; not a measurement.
{"formula": "HfTi3Fe4", "space_group": "P4/mmm", "property": "electric field gradients and quadrupole couplings", "method": {"name": "r²SCAN", "program": "dft", "known_error": "In our tests on 74 crystals, 83 quadrupole couplings of various elements lay typically 10% from the measured ones, and within 25% four times in five, though small ones can be far off."}, "notes": ["The gradients are for atoms at rest. Vzz is the tensor's principal value of largest size. A coupling is the size of eQVzz/h, for the isotope's tabulated quadrupole moment Q (Stone, IAEA, INDC(NDS)-0833, 2021). A site's number counts its element's sites in the structure's order.", "Spin–orbit coupling is left out, which can move the gradients at and beside Hf. In our tests it moved some heavy elements' by next to nothing, and Bi's in Bi₂Se₃ by over half.", "The remaining notes are on the crystal's structure and ground state.", "r²SCAN puts the magnetic metals Cr, Fe and Co too low in energy beside many of their compounds, so one that has been made can seem unstable, most of all where that element is among its competing phases."], "caution": "Some of these results are doubtful; see the notes after them.", "structure": {"cell": {"a": 4.225, "c": 5.978}, "sites": [["Hf", "1a", 0, 0, 0], ["Ti", "1b", 0, 0, 0.5], ["Ti", "1c", 0.5, 0.5, 0], ["Ti", "1d", 0.5, 0.5, 0.5], ["Fe", "4i", 0, 0.5, 0.2576]], "relaxed_in": "r²SCAN", "starting_structure": "a calculated one from the Alexandria database"}, "values": {"sites": {"Hf": {"Vzz_1e21_V_per_m2": 0.81, "asymmetry": 0.0, "isotope": "177Hf", "quadrupole_coupling_size_MHz": 65.8, "highest_NQR_line_MHz": 14.1}, "Ti1": {"Vzz_1e21_V_per_m2": 0.11, "asymmetry": 0.0, "Vzz_axis": "along c", "isotope": "49Ti", "quadrupole_coupling_size_MHz": 0.664, "highest_NQR_line_MHz": 0.142}, "Ti2": {"Vzz_1e21_V_per_m2": -0.11, "asymmetry": 0.0, "Vzz_axis": "along c", "isotope": "49Ti", "quadrupole_coupling_size_MHz": 0.672, "highest_NQR_line_MHz": 0.144}, "Ti3": {"Vzz_1e21_V_per_m2": -0.12, "asymmetry": 0.0, "Vzz_axis": "along c", "isotope": "49Ti", "quadrupole_coupling_size_MHz": 0.712, "highest_NQR_line_MHz": 0.153}, "Fe": {"Vzz_1e21_V_per_m2": -0.04, "asymmetry": 0.62}}}, "ground_state": {"method": "r²SCAN", "program": "dft", "energy_above_hull_meV_per_atom": 47, "magnetic_order": "none"}, "notes_on_the_results": {"notes": ["At Ti1, a coarser mesh of k-points changes the gradient by 14%.", "At Ti2, a coarser mesh of k-points changes the gradient by 10%.", "At Ti3, a coarser mesh of k-points changes the gradient by 9%.", "At Hf and Fe, a coarser mesh of k-points may change the gradient by up to a quarter, or by 0.04 × 10²¹ V/m² where it is small."]}, "run_times": {"this_property": ["r²SCAN single point with electric field gradients (8 atoms, 3,600 k-points): 19 s on 16 vCPUs (AMD EPYC).", "r²SCAN single point with electric field gradients (8 atoms, 1,694 k-points): 35 s on 4 vCPUs (AMD EPYC).", "Together these used 7.4 vCPU-minutes."]}}